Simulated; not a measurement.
{"formula": "BiCoO(AsO4)", "space_group": "P-1", "property": "lattice thermal conductivity", "of": {"temperature_K": 600}, "method": {"name": "the phonons' Boltzmann equation with three-phonon, four-phonon and isotope scattering but none by spins, and wave-like tunnelling between branches, on forces from r²SCAN+U", "program": "The DFT code, phono3py 4.13 and FourPhonon 1.3, with our own scripts for the force constants", "known_error": "In our test of r²SCAN near 300 K on 7 crystals with such strongly damped phonons, it was typically a factor of 1.4 from the measured value, and mostly too low. None of those was a metal or a magnet, or held hydrogen."}, "notes": ["Those differ slightly, which adds to the error of any difference between the runs, and can by itself fail a check.", "The crystal is taken as perfectly ordered, and any mixing of its elements on one kind of site, as in a solid solution, would usually lower the conductivity, and greatly if their masses differ widely.", "The conductivity is a mean over directions, for the perfect lattice as it is at 0 K, whether or not that survives to this temperature.", "The force constants were fitted to the forces in 70 randomly displaced supercells, with Born charges found by perturbation theory with PBEsol+U, on the crystal as relaxed in that, with a U of 3.32 eV on Co.", "The forces are those of the antiferromagnetic state that was calculated, at 0 K. Heat that the spins carry is left out, and so is their scattering of phonons. That scattering would lower the lattice's part, above all where the spins are disordered. In our test at 300 K, MnF₂, MnO and MnTe, and NiO and Fe₂O₃ with a U, came out at 0.7 to 1.4 times their measured conductivities, but Cr₂O₃ at 3.4 times.", "The strongest bonds set the cubic forces' share, which says little of a loosely held atom.", "The carriers' medians are weighted by the heat that each mode carries, and that of the free path needn't be the product of the other two. These medians follow whichever modes still carry the heat, so more scattering can raise them.", "Branches are counted from the lowest at each wavevector.", "The phonons' mesh has 441 wavevectors, and a listed mode's share of the heat is that of all its equivalent wavevectors together. The modes nearest Γ also stand for the longer waves that the mesh misses, so their shares, and those of the lowest frequencies, depend on the mesh.", "Tunnelling between branches is in the conductivity, and is left out of the shares of the heat and of the medians.", "The grains' walls are taken to scatter every phonon. The values by axis within one grain have the bulk crystal's tunnelling.", "The heat capacity and the diffusivity too are the vibrations' alone.", "Wavevectors q are in the reciprocal axes of the conventional cell.", "The vibrations are calculated without spin–orbit coupling, which can shift them with such heavy atoms.", "The remaining notes are on the crystal's structure and ground state.", "In our tests on oxides, the gap in r²SCAN with a U missed measured ones by 0.5 eV on average, and was about as often too wide as too narrow.", "With spin–orbit coupling a gap in r²SCAN+U is usually too narrow, so it needn't be nearer the real one than the gap without.", "r²SCAN+U can choose the wrong magnetic order, or give one to a crystal that really has none."], "caution": "Some of these results are doubtful; see the notes after them.", "structure": {"cell": {"a": 5.266, "b": 6.844, "c": 6.865, "alpha": 110.08, "beta": 108.23, "gamma": 96.34}, "sites": [["Bi", "2i", 0.0892, 0.2609, 0.0271], ["Co", "2i", 0.3343, 0.8721, 0.7292], ["As", "2i", 0.3456, 0.3164, 0.6113], ["O", "2i", 0.0855, 0.2782, 0.3713], ["O", "2i", 0.2282, 0.1579, 0.7243], ["O", "2i", 0.2689, 1.0047, 0.0455], ["O", "2i", 0.3673, 0.7445, 0.4237], ["O", "2i", 0.4271, 0.5794, 0.7903]], "relaxed_in": "r²SCAN+U (U = 2.3 eV on Co)", "starting_structure": "a calculated one from the Materials Project"}, "values": {"conductivity_W_per_m_K": 1.8, "conductivity_by_axis_W_per_m_K": {"a": 1.9, "b": 1.6, "c": 2.0}, "principal_conductivities_W_per_m_K": [1.4, 1.9, 2.2], "isotopically_pure_conductivity_W_per_m_K": 1.8, "conductivity_in_100_nm_grains_W_per_m_K": 1.5, "conductivity_by_axis_within_one_100_nm_grain_W_per_m_K": {"a": 1.5, "b": 1.4, "c": 1.6}, "frequency_below_which_heat_is_carried_in_100_nm_grains_cm-1": {"50%": 46, "90%": 230}, "percent_of_heat_by_the_lowest_three_branches_in_100_nm_grains": 74, "lattice_thermal_diffusivity_mm2_per_s": 0.63, "isochoric_heat_capacity_MJ_per_m3_K": 2.86, "heat_carriers": {"median_free_path_nm": 17, "median_speed_km_per_s": 2.2, "median_lifetime_ps": 6.5, "percent_of_heat_capacity_that_carries_half_the_heat": 0.52}, "frequency_below_which_heat_is_carried_cm-1": {"50%": 39, "90%": 170}, "percent_of_heat_by_frequency_cm-1": {"0 to 50": 65, "50 to 100": 20, "100 to 150": 4, "150 to 200": 2, "200 to 250": 1, "250 to 300": 0, "300 to 350": 1, "350 to 400": 0, "400 to 450": 1, "over 450": 5}, "percent_of_heat_by_branch": {"1": 30, "2": 29, "3": 20, "4": 3, "5": 2, "6": 1, "7 to 48": 15}, "modes_that_carry_the_most_heat": [{"branch": 2, "at": "q = (1/9, 0, 0)", "equivalent_wavevectors": 2, "frequency_cm-1": 20, "speed_km_per_s": 2.6, "lifetime_ps": 50, "percent_of_heat": 3.8}, {"branch": 3, "at": "q = (0, 0, 1/7)", "equivalent_wavevectors": 2, "frequency_cm-1": 35, "speed_km_per_s": 4.1, "lifetime_ps": 15, "percent_of_heat": 2.7}, {"branch": 3, "at": "q = (1/9, 0, −1/7)", "equivalent_wavevectors": 2, "frequency_cm-1": 41, "speed_km_per_s": 4.4, "lifetime_ps": 11, "percent_of_heat": 2.4}, {"branch": 1, "at": "q = (1/9, 0, 0)", "equivalent_wavevectors": 2, "frequency_cm-1": 14, "speed_km_per_s": 2.0, "lifetime_ps": 54, "percent_of_heat": 2.4}, {"branch": 2, "at": "q = (1/9, 0, −1/7)", "equivalent_wavevectors": 2, "frequency_cm-1": 22, "speed_km_per_s": 2.6, "lifetime_ps": 28, "percent_of_heat": 2.2}, {"branch": 3, "at": "q = (1/9, 0, 0)", "equivalent_wavevectors": 2, "frequency_cm-1": 33, "speed_km_per_s": 4.2, "lifetime_ps": 10, "percent_of_heat": 2.0}, {"branch": 2, "at": "q = (0, 0, 1/7)", "equivalent_wavevectors": 2, "frequency_cm-1": 24, "speed_km_per_s": 3.0, "lifetime_ps": 20, "percent_of_heat": 1.9}, {"branch": 1, "at": "q = (1/9, 0, −1/7)", "equivalent_wavevectors": 2, "frequency_cm-1": 19, "speed_km_per_s": 2.3, "lifetime_ps": 30, "percent_of_heat": 1.8}], "heat_capacity_weighted_anharmonic_linewidth_percent_of_frequency": 5.9, "cubic_forces_at_classical_thermal_displacements_percent_of_harmonic": 22, "four_phonon_percent_of_heat_carrying_phonons_scattering": 14, "tunnelling_percent_of_conductivity": 23}, "ground_state": {"method": "r²SCAN+U", "program": "dft", "energy_above_hull_meV_per_atom": 0, "magnetic_order": "antiferromagnetic"}, "notes_on_the_results": {"notes": ["The direction of the lowest principal value lies 38° from b.", "The conductivity would be 13% higher without four-phonon scattering, and unchanged in the relaxation-time approximation.", "Our own correction for the longest sound waves, which phono3py's mesh samples poorly, gives 13% of the conductivity.", "Tunnelling isn't calculated again for the mean values without four-phonon scattering, with one isotope of each element and in grains, but is held at 0.41 W/(m K).", "By the fitted force constants, the lowest optical mode at Γ is 64 cm⁻¹, moving the atoms mostly along c, with 84% of its kinetic energy on Bi; and the lowest mode of the waves that double the cell, at q = (0, 1/2, 1/2), is 37 cm⁻¹, with 63% of its kinetic energy on Bi, 13% on O, 13% on Co and 11% on As. Under 40 cm⁻¹ the fit can be off by tens of cm⁻¹, and can hide a weak instability.", "At 600 K its phonons are strongly damped. Heat then also shifts their frequencies, which is left out, and can change the value by a third or more.", "A separate calculation of its harmonic spectrum, by frozen waves, found no imaginary mode at its own wavevectors.", "The remaining notes are on the crystal's structure and ground state.", "The ground state's band edges weren't searched for again with spin–orbit coupling, so its gap with that may be too wide."]}, "run_times": {"this_property": ["Drawing of randomly displaced supercells: 3 s on 4 vCPUs (AMD EPYC).", "r²SCAN+U single point, 70 runs (spin-polarised): from 60 s (96 atoms, 2 k-points) to 23 min (160 atoms, 4 k-points) on 16 vCPUs, summing to 5.8 h.", "r²SCAN+U single point, with its SCF unconverged, 4 runs (spin-polarised): from 18 min to 26 min (both of those: 160 atoms, 2 k-points) on 16 vCPUs (AMD EPYC), summing to 87 min.", "r²SCAN+U single point, 4 runs (spin-polarised): from 40 min (160 atoms, 2 k-points) to 99 min (128 atoms, 4 k-points) on 32 vCPUs, summing to 4.0 h.", "PBEsol+U single point, 3 runs (32 atoms, spin-polarised): from 10 s (24 k-points) to 31 s (96 k-points) on 16 vCPUs (AMD EPYC), summing to 54 s.", "PBEsol+U search for the lowest filling of the orbitals (32 atoms, 6 k-points, spin-polarised, light settings): 1.8 min on 4 vCPUs (AMD EPYC).", "PBEsol+U relaxation (32 atoms, 24 k-points, spin-polarised, 6 steps): 19 s on 16 vCPUs (AMD EPYC).", "PBEsol+U single point with band energies, 2 runs (32 atoms, 96 k-points, spin-polarised): 38 s (bands at 44 k-points) and 48 s (bands at 107 k-points) on 16 vCPUs (AMD EPYC).", "PBEsol+U DFPT permittivity and Born charges with their ground state (32 atoms, 40 k-points, 256-point k-mesh for the field's response in a reduced basis, spin-polarised): 26 min on 32 vCPUs (Intel Xeon).", "phono3py and FourPhonon, phonon Boltzmann transport with three-phonon scattering and randomly sampled four-phonon processes, after a fit of force constants to given forces (16 atoms, 441 three-phonon q-points): 9.4 min on 16 vCPUs (Intel Xeon).", "Together these used 261 vCPU-hours."]}}